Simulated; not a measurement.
{"formula": "RhGe4", "space_group": "P3_121", "property": "electron–phonon coupling and superconductivity", "method": {"name": "Harmonic phonons and their coupling to the electrons by linear response in r²SCAN, without spin–orbit coupling, and then the isotropic Eliashberg equations, with an assumed μ* of 0.13, the conventional value (arXiv:cond-mat/9604124), which we take at the phonons' root mean square energy", "program": "dft", "known_error": "In our tests on 39 superconductors it gave 0.3 to 5.5 times the measured transition temperature, and typically 1.3 times, on 20 its λ was typically 1.5 times the value inferred from experiment, and a few metals that hardly superconduct, or don't, got transitions of up to 12 K."}, "notes": ["The mesh of phonons stands for a supercell 13 Å wide. The electrons' smearing of 0.4 eV, with which the phonons were calculated, can hide a weak charge-density wave. For the sums over the Fermi surface, the phonons and their coupling were interpolated onto a much denser mesh.", "Our own script gets the gap at 0 K, which is Δ and not 2Δ, from the isotropic transition by Mitrović's fit, the coherence length from that gap, and the penetration depth from λ and the plasma energy, as means over directions for a crystal without defects."], "caution": "Some of these results are doubtful; see the notes after them.", "values": {"electron_phonon_coupling_lambda": 0.59, "lambda_by_the_element_that_moves": {"Rh": 0.1, "Ge": 0.49}, "three_lowest_branches_share_of_lambda_percent": 18, "most_strongly_coupled_share_of_the_zone_that_gives_half_of_lambda_percent": 41, "superconducting_temperature_K": 2.2, "superconducting_temperature_at_other_mu_star_K": {"0.10": 3.3, "0.16": 1.4}, "superconducting_temperature_anisotropic_K": 2.3, "superconducting_temperature_by_mcmillans_formula_K": 2.5, "superconducting_temperature_by_allen_and_dynes_formula_K": 2.5, "superconducting_gap_meV": 0.34, "gap_spread_percent": 32, "london_penetration_depth_nm": 110, "coherence_length_nm": 130, "sommerfeld_coefficient_with_phonon_enhancement_mJ_per_K2_per_mol_of_formula_units": 5.8, "states_of_both_spins_at_fermi_level_per_eV_per_atom": 0.31, "plasma_energy_eV": 2.4, "root_mean_square_fermi_speed_1e6_m_per_s": 0.35, "coupling_weighted_logarithmic_mean_phonon_energy_meV": 14, "coupling_weighted_root_mean_square_phonon_energy_meV": 17, "lambda_times_mean_square_phonon_energy_meV2": 170, "phonon_energy_below_which_half_of_lambda_lies_meV": 15, "highest_phonon_energy_meV": 31}, "measured": ["Measured: superconducting temperature 2.5 K (hexagonal)."], "structure": {"cell": {"a": 6.214, "c": 7.831}, "sites": [["Rh", "3a", 0.3176, 0, "1/3"], ["Ge", "3b", 0.0708, 0, "5/6"], ["Ge", "3b", 0.613, 0, "5/6"], ["Ge", "6c", 0.2223, 0.483, 0.9478]], "relaxed_in": "r²SCAN", "starting_structure": "a calculated one from the Materials Project"}, "ground_state": {"method": "r²SCAN", "program": "dft", "energy_above_hull_meV_per_atom": 96, "magnetic_order": "none"}, "notes_on_the_results": {"notes": ["The density of states is averaged over much less than 0.1 eV, and a mean over that range differs from it.", "The anisotropic transition temperature is from equations that let the gap vary over the Fermi surface, and follow the density of states away from the Fermi level. At a quarter of that temperature, the middle 90% of the states at the Fermi level have gaps of 0.29 to 0.40 meV, a spread of 32% of their mean.", "With an eighth of the points on the mesh for the Fermi surface, λ comes out 9% lower, and the transition 0.7 K lower. That is usually mostly the coarser mesh's own error, and no error bar. The full mesh's density of states is within 3% of the converged one. The phonons' own mesh wasn't refined. The phonons were calculated directly at none of the wavevectors that would double the primitive cell, so an instability there could be missed.", "The Fermi level lies on a narrow peak, where the density of states is 27% above its mean over about 0.2 eV either way. The smeared phonons don't feel that peak, and scattering would wash it out, so λ may be too high."]}, "run_times": {"this_property": ["r²SCAN single point, 2 runs (15 atoms): 7 s (36 k-points) and 46 s (448 k-points) on 4 vCPUs (Intel Xeon Platinum 8488C).", "r²SCAN relaxation (15 atoms, 144 k-points, 4 steps): 9 s on 16 vCPUs (AMD EPYC).", "r²SCAN DFPT electron–phonon coupling with its ground state, Boltzmann resistivity and Eliashberg equations (15 atoms, 72 k-points, 9-point q-mesh, 1,944-point fine k- and q-mesh): 4.1 h on 60 vCPUs (Intel Xeon).", "Together these used 244 vCPU-hours."]}}